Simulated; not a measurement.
{"film": "amorphous In–Ga oxide (In:Ga = 3:1)", "defect": "one added H", "method": "Plane-wave PAW DFT in VASP 6.6.1, with the potentials In_d, Ga_d_GW, Zn, O and H, at 450 eV, in a periodic amorphous cell of about 72 metal atoms, made self-consistent at the one k-point (¼, ¼, ¼). Each run begins with a rough one in PBEsol, which in a charged cell gives a BRMIX warning, as it starts from neutral atoms. Every run is a single point at a structure that r²SCAN relaxed in our DFT code, in a cell that a learned potential had quenched. A defect's structure is a minimum from a search about one site. It needn't be the lowest there, nor its charge the stable one. The cell has one defect for about 100 O, and a uniform background cancels any charge. Its O are matched to the perfect film's by the least movement, which also names any vacant site, and a distance from the defect is from the nearest of that site and its H. r²SCAN and LAK are meta-GGAs, and HSE06 is a screened hybrid. A shift is a core electron's binding energy, as XPS sees it, less its element's mean in the perfect cell. An initial-state shift has no hole, and is that of the depth of r²SCAN's 1s level, for the metals too. A shift with the hole comes from the cost in total energy of taking an electron from one atom's O 1s, In 3d, Ga 2p or Zn 2p shell and out of the cell, while the valence electrons relax, without spin, and the atoms and the other core electrons are held. That cost less the 1s level's depth is set against its mean over eight O, or two atoms of that metal, drawn at random from the perfect cell, and the difference is added to the initial-state shift. A defect's cell is aligned with the perfect one on the levels of the half of the atoms that lie furthest from the defect. The atoms described are any hydroxyl's O, the nearest metal to any H on metal and, where electrons are trapped, the nearby metal or pair of metals whose spheres gain most s electrons in r²SCAN. Beside an H, those must also match the metals that hold the electrons in our DFT code. If that leaves no O or no metal, the most changed one is added, which is that within 4 Å whose 1s level the defect moves most, up or down. In, Ga and Zn count as bonded to O within 2.65, 2.35 and 2.5 Å, and to H within 2.45, 2.2 and 2.25, and H to O within 1.3.", "film's_making": "The film is modelled by 8 cubic, periodic and stoichiometric cells of 180 atoms, with no surface and no hydrogen of their own. A learned potential cooled each from a melt, at 10 K/ps from 1,900 to 700 K, at no pressure. r²SCAN relaxed the cells to zero pressure, though a cube keeps a shear stress of about 1 GPa, and aged them: it put a vacancy (neutral, and +2) or a proton at each O, or a hydride beside each metal atom, relaxed, undid that and relaxed again, and kept any form that was over 0.04 eV lower with no O–O or metal–metal bond. A wider search can still find lower ones. A sputtered or ALD film isn't made so, and its structure may differ.", "known_errors": "An initial-state shift can have the wrong sign beside a defect: in our first 450 or so defects, r²SCAN's hole added 0.4 to 1.0 eV at a hydroxyl, and took 0.3 to 1.0 eV from a metal with trapped electrons, 0.2 ± 0.1 from a hydride's metal and 0.1 ± 0.2 from an O beside a vacancy. Beside a charged defect that was alone, with no free carriers, the shifts would be roughly 0.2 eV higher for each positive charge and lower for each negative one, which can be 100% of them, and that isn't added. The few drawn atoms leave the zero of the shifts with a hole unsure by about 0.04 eV, or 8% of a shift of 0.5 eV. In five defects' cells, a cutoff of 600 eV or four k-points moved r²SCAN's shifts by at most 0.01 eV, or 2% of their mean size. Between gases, such shifts were within about 5% of those of PySCF with all electrons, though each metal had only two or three gases. No larger cell was tried, and no second code has repeated a film.", "lab_check": "Against hydroxyls' measured O 1s shifts in eight crystalline hydroxides and oxyhydroxides, r²SCAN's were 14% (0.16 eV) off on average, mostly too small, which passes our bar of 25%. LAK's and HSE06's were 12% off. In amorphous InGaZnO₄, ZnGa₂O₄ and ZnAl₂O₄, seven separations of O 1s from a metal's line, less the same in that metal's own oxide, were 92% (0.23 eV) off in r²SCAN, which misses that bar, though the sources themselves scatter by 0.1 to 0.3 eV. The shifts of metal–metal bonds in GaSe and InSe had the right sign and were 33% too small, but are too few for a test. No shift at a vacancy or a hydride was checked.", "series": "XPS shifts: added H atoms in amorphous In–Ga oxide (In:Ga = 3:1)", "cell": {"name": "cell 4, site 122", "atoms_with_no_defect": "In54 Ga18 O108", "side_Å": 13.26, "film's_density_g/cm³": 6.51}, "charge": "−1", "hydrogen_is": "H on metal", "atoms_within_4_Å_of_the_defect_or_described_below,_by_their_numbers_in_this_cell,_xyz_in_Å": "H 180: 0.00 0.00 0.00; In 30: 0.70 0.37 -1.65; In 45: 0.67 -1.74 0.64; Ga 65: -0.04 2.32 0.56; O 122: -0.63 1.28 1.93; O 109: -1.14 -1.47 1.62; O 74: 2.04 -1.11 -0.85; O 147: -0.63 2.16 -1.20; O 172: -0.36 -2.58 -1.13; O 144: 1.80 2.22 0.22; In 11: -2.47 0.17 1.46; O 179: -2.90 0.03 -0.59; O 100: -0.95 -0.08 -2.89; O 154: 2.40 0.17 2.45; In 49: -2.49 1.54 -1.92; In 21: -2.04 -1.83 -2.36; Ga 59: 3.06 1.46 1.34; In 37: 0.70 0.88 3.50; O 137: 1.60 1.76 -2.84; O 169: 1.67 -2.71 2.13", "about_this_form": ["This form came from a search for H on metal, which usually isn't the lowest at this charge: in r²SCAN a hydroxyl beside a metal–metal bond is often lower.", "The film doesn't go back once this defect is undone, so its changes include a lasting rearrangement."], "atoms": [{"line": "O 1s of atom 122", "is": "the most changed O within 4 Å", "neighbours_(and_how_many_O_each_metal_has)": "Ga at 1.82 Å (4 O), In at 2.10 Å (6 O), In at 2.21 Å (6 O)", "from_the_defect_Å": 2.4, "in_the_perfect_film": "Ga at 1.85 Å (4 O), In at 2.17 Å (6 O), In at 2.31 Å (5 O), In at 2.32 Å (6 O)", "moved_from_there_Å": 0.58, "initial-state_shift_in_r²SCAN_eV": -0.04, "of_which_the_change_from_the_perfect_film_eV": -0.56, "shift_with_the_hole_eV": {"r²SCAN": -0.02, "LAK": -0.05, "HSE06": -0.02}}, {"line": "In 3d of atom 30", "is": "the nearest metal to an H on metal", "neighbours": "O at 2.03, 2.11, 2.15 and 2.27 Å; H at 1.83 Å; nearest metal Ga at 3.04 Å", "from_the_defect_Å": 1.83, "in_the_perfect_film": "O at 2.04, 2.06, 2.07, 2.32 and 2.57 Å; nearest metal In at 3.37 Å", "moved_from_there_Å": 0.49, "initial-state_shift_in_r²SCAN_eV": 0.28, "of_which_the_change_from_the_perfect_film_eV": -0.19, "shift_with_the_hole_eV": {"r²SCAN": 0.12, "LAK": 0.1, "HSE06": 0.12}}], "other_atoms_within_4_Å": {"columns": "the atom (and its neighbours), its distance from the defect in Å, its initial-state shift in r²SCAN, and the change in that from the perfect film, in eV", "rows": ["In 45 (4 O and 1 H, was 5 O) 1.97 0.10 0.13", "Ga 65 (4 O) 2.39 0.23 0.13", "O 109 (In2Ga) 2.46 -0.02 -0.02", "O 74 (In4, was In3) 2.47 0.10 -0.01", "O 147 (In3Ga) 2.55 0.17 -0.10", "O 172 (In4, was In3) 2.84 0.17 0.29", "O 144 (InGa2) 2.87 0.56 0.23", "In 11 (6 O) 2.87 -0.46 -0.18", "O 179 (In3, was In4) 2.96 -0.37 -0.07", "O 100 (In3Ga) 3.04 0.07 -0.02", "O 154 (In2Ga, was In3Ga) 3.43 -0.01 -0.53", "In 49 (5 O, was 6 O) 3.50 -0.36 -0.05", "In 21 (5 O, was 6 O) 3.61 0.19 0.07", "Ga 59 (4 O) 3.65 0.16 -0.10", "In 37 (6 O) 3.68 -0.11 -0.20", "O 137 (In3) 3.70 0.05 0.16", "O 169 (In3) 3.83 -0.53 0.13"]}, "initial-state_shifts_in_r²SCAN_of_the_cell's_108_O": {"mean_change_from_the_perfect_film_of_the_11_within_4_Å_eV": -0.05, "greatest_eV": {"here": 0.72, "at_the_same_sites_in_the_perfect_film": 0.73}, "number_over_+0.8_eV": {"here": 0, "at_the_same_sites_in_the_perfect_film": 0}}, "rough_addition_to_the_shifts_beside_the_defect_if_it_were_alone,_with_no_background_or_free_carriers,_as_a_point_charge_in_the_film's_calculated_static_permittivity_eV": -0.17, "mean_seconds_for_one_hole_on_16_vCPUs,_with_the_last_two_starting_from_r²SCAN's_orbitals": {"the start in PBEsol": 318, "r²SCAN": 502, "LAK": 746, "HSE06": 2570}, "run_times": ["r²SCAN ground state, with core levels and field gradients, in VASP, 2 runs (180 to 181 atoms): 552 to 662 s each on 16 vCPUs (AMD EPYC).", "single points with a core hole in r²SCAN, then LAK, then HSE06, in VASP, 2 runs (181 atoms): 3,251 to 5,029 s each on 16 vCPUs (AMD EPYC, Intel Xeon).", "LAK ground state, with core levels and field gradients, in VASP (181 atoms): 781 s on 16 vCPUs (Intel Xeon).", "HSE06 ground state, with core levels and field gradients, in VASP (181 atoms): 3,852 s on 16 vCPUs (AMD EPYC)."]}